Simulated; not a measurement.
{"formula": "Sb2OF8", "space_group": "C2/m", "property": "orbital make-up of the electronic states", "method": {"name": "r²SCAN+rVV10, with Löwdin's projections of the states", "program": "our DFT code", "known_error": "In our tests on 61 crystals, our DFT code and VASP agreed within 0.05 eV on a centre and 1 point on a share nine times in ten, but another choice of orbitals often changes a share by 10 to 60% of itself, and typically moves a centre by 0.1 eV, or by 0.3 for an early metal's d and 0.7 for a metal's p."}, "notes": ["Our DFT code projects the states on free atoms' orbitals, made orthogonal by Löwdin's method, and our own script averages over energy, so counts and shares are approximate.", "A shell's centre is the mean energy of the middle 80% of its filled states, over all its element's atoms, and its marks are the means around their 10% and 90% points. Its count includes its share of the bonds, so a formally empty shell has one too.", "What a shell has below the lowest energy that is counted, as in the 2s bands of N, O and F, is left out, so its count can be short.", "Energies are from the valence-band top, and states are counted down to −12 eV, or −17 for Sb 5s. A shell may have gaps between its marks, so its centre is a mean and needn't be a level. Weight in a distant band can pull a mark far out, and the centre too.", "The shares of the highest filled and the lowest empty state are means over any states that are degenerate with them. Those within 0.3 eV can differ, since a flatter band nearby can outweigh that state.", "The rest of the states lies in shells that aren't named, such as most elements' outer s, or in no orbital, as between the atoms.", "These states are calculated without spin–orbit coupling, which would split Sb 5p.", "The remaining notes are on the crystal's structure and ground state.", "The gap of a halide in r²SCAN+rVV10 is typically 25 to 35% too narrow, by our tests."], "structure": {"cell": {"a": 10.249, "b": 6.409, "c": 5.73, "beta": 112.86}, "sites": [["Sb", "4i", 0.1839, 0, 0.0019], ["O", "2a", 0, 0, 0], ["F", "4i", 0.1328, 0, 0.6555], ["F", "4i", 0.282, 0, 0.3493], ["F", "8j", 0.1462, 0.3149, 0.998]], "relaxed_in": "r²SCAN+rVV10", "starting_structure": "a calculated one from the Alexandria database"}, "values": {"filled_shells": {"Sb 5s": {"electrons_per_atom": 0.6, "centre_eV": -8.57, "lower_mark_eV": -9.6, "upper_mark_eV": -6.7}, "Sb 5p": {"electrons_per_atom": 0.9, "centre_eV": -5.26, "lower_mark_eV": -6.8, "upper_mark_eV": -2.8}, "O 2p": {"electrons_per_atom": 5.2, "centre_eV": -1.33, "lower_mark_eV": -6.4, "upper_mark_eV": -0.1}, "F 2p": {"electrons_per_atom": 5.5, "centre_eV": -3.16, "lower_mark_eV": -5.8, "upper_mark_eV": -1.9}}, "shares_within_0.3_eV_of_the_valence_band_top_percent": {"O 2p": 83, "F 2p": 13, "Sb 5p": 2, "the rest": 2}, "shares_within_0.3_eV_of_the_conduction_band_bottom_percent": {"Sb 5s": 54, "F 2p": 35, "Sb 5p": 1, "O 2p": 1, "the rest": 10}, "shares_of_the_highest_filled_state_percent": {"O 2p": 85, "F 2p": 13, "the rest": 1}, "shares_of_the_lowest_empty_state_percent": {"Sb 5s": 55, "F 2p": 34, "the rest": 10}}, "ground_state": {"method": "r²SCAN+rVV10", "program": "our DFT code", "energy_above_hull_meV_per_atom": 77, "magnetic_order": "none"}, "notes_on_the_results": {"notes": ["The remaining notes are on the crystal's structure and ground state.", "Another structure of this formula, one from the Materials Project in space group P2/c, whose strongest bonds, judged by their lengths, form chains, lies 18 meV per atom below the crystal."]}, "run_times": {"this_property": ["Our DFT code, r²SCAN+rVV10 single point with density of states (11 atoms, 5×5×5 k-mesh, 11×11×11 k-mesh for the density of states): 27 s on 16 vCPUs (Intel Xeon)."]}}